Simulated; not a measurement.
{"formula": "La2Pd4CuSb3", "space_group": "P-4m2", "property": "relaxed structure and formation energy", "method": {"name": "r²SCAN", "program": "dft", "known_error": "On compounds other than oxides and halides in our tests, it missed measured formation enthalpies by 0.06 eV per atom and volumes by 1.6% on average. Its competing phases and elements may have used any of our builds. Put on one zero, their energies agreed within 0.13 meV per atom in nine of ten, but about one magnetic run in fifty ended in another state."}, "notes": ["A learned potential took the relaxation's first steps, and DFT finished it. No distortion of lower symmetry was looked for, except any that an order of spins or orbitals brings, so the crystal may be unstable against one.", "The values with spin–orbit coupling rest on a further run, with no atom moved. All the others leave it out.", "The hull is built from a list of measured and predicted phases of these elements, in the same method. Most of those were relaxed by a learned potential and then loosely by DFT, which in a few left the potential's cell as it was.", "In our tests the cohesive energies of 22 transition metals missed by 0.4 eV per atom on average, and a compound carries its elements' errors in proportion.", "The states at the Fermi level are averaged over about 0.1 eV.", "A label such as Pd1 counts that element's sites, in the structure's order.", "Our list of phases has no other structure of this formula, so none was compared."], "values": {"formation_energy_eV_per_atom": -0.893, "energy_above_hull_meV_per_atom": 16, "cohesive_energy_eV_per_atom": 4.47, "band_gap_eV": 0.0, "states_at_fermi_level_per_eV_per_atom": 0.34, "unenhanced_sommerfeld_coefficient_mJ_per_K2_per_mol_of_atoms": 0.81, "density_g_per_cm3": 8.67, "volume_Å3_per_atom": 21.68, "magnetic_order": "none", "formation_energy_with_spin_orbit_eV_per_atom": -0.889, "band_gap_with_spin_orbit_eV": 0.0, "states_at_fermi_level_with_spin_orbit_per_eV_per_atom": 0.35, "dimensions_of_bonding": 3, "is_polar": false, "nearest_neighbours_Å": {"Pd–Cu": 2.58, "Pd–Sb": 2.58, "La–Sb": 3.43}, "neighbours": {"La": "6 Sb (4 at 3.43 and 2 at 3.48 Å), 8 Pd (4 at 3.46 and 4 at 3.51 Å) and 2 Cu at 3.48 Å [1 more Sb at 4.02 Å]", "Pd1 and Pd2": "4 Sb at 2.68 Å, 4 Pd at 3.22 Å and 4 La at 3.46 Å", "Pd3": "2 Cu at 2.58 Å, 3 Sb (2 at 2.58 and 1 at 2.59 Å) and 4 La at 3.51 Å", "Cu": "4 Pd at 2.58 Å, 4 Sb at 3.22 Å and 4 La at 3.48 Å", "Sb1": "4 Pd at 2.58 Å, 4 Cu at 3.22 Å and 4 La at 3.48 Å", "Sb2": "5 Pd (1 at 2.59 and 4 at 2.68 Å) and 4 La at 3.43 Å [1 more La at 4.02 Å]"}, "lowest_mixture_of_other_formulas": [{"formula": "LaPd3Sb2", "space_group": "C2/m", "share_of_atoms": 0.6, "formation_energy_eV_per_atom": -0.881, "structure_is_from": "Alexandria"}, {"formula": "LaPdSb", "space_group": "P6_3/mmc", "share_of_atoms": 0.3, "formation_energy_eV_per_atom": -1.268, "structure_is_from": "the Materials Project"}, {"formula": "Cu", "share_of_atoms": 0.1}], "energy_above_that_mixture_meV_per_atom": 16}, "structure": {"cell": {"a": 4.552, "c": 10.465}, "sites": [["La", "2g", 0, 0.5, 0.249], ["Pd", "1a", 0, 0, 0], ["Pd", "1b", 0.5, 0.5, 0], ["Pd", "2g", 0, 0.5, 0.6167], ["Cu", "1c", 0.5, 0.5, 0.5], ["Sb", "1d", 0, 0, 0.5], ["Sb", "2g", 0, 0.5, 0.8645]], "relaxed_in": "r²SCAN", "before_relaxation": {"source": "a calculated one from the Alexandria database", "space_group": "P-4m2", "cell": {"a": 4.573, "c": 10.538}, "sites": [["La", "2g", 0, 0.5, 0.2498], ["Pd", "1a", 0, 0, 0], ["Pd", "1b", 0.5, 0.5, 0], ["Pd", "2g", 0, 0.5, 0.6178], ["Cu", "1c", 0.5, 0.5, 0.5], ["Sb", "1d", 0, 0, 0.5], ["Sb", "2g", 0, 0.5, 0.8643]]}}, "notes_on_the_results": {"notes": ["The formation energy is relative to double hcp La, fcc Pd (ferromagnetic in r²SCAN, unlike the real metal; the moments lower that metal by about 10 meV per Pd atom), fcc Cu and rhombohedral Sb.", "No lower state came from starting with parallel spins."]}, "run_times": {"relaxation_and_ground_state": ["The learned potential PET-MAD, first guess at the structure, which DFT may not use (10 atoms): 12 s on 4 vCPUs (AMD EPYC).", "r²SCAN single point, 5 runs (10 atoms): from 13 s (144 k-points, light settings) to 26 s (384 k-points) on 4 vCPUs (AMD EPYC), summing to 97 s.", "r²SCAN relaxation (10 atoms, 192 k-points, 6 steps): 18 s on 16 vCPUs (AMD EPYC).", "r²SCAN single point with band energies (10 atoms, 196 k-points, bands at 121 k-points): 15 s on 16 vCPUs (AMD EPYC).", "r²SCAN single point with density of states (10 atoms, 147 k-points, 1,176-point k-mesh for the density of states): 16 s on 16 vCPUs (AMD EPYC).", "r²SCAN+SOC single point with density of states (10 atoms, 147 k-points, 1,176-point k-mesh for the density of states): 41 s on 16 vCPUs (AMD EPYC).", "Together these used 31 vCPU-minutes."]}}